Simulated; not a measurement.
{"formula": "Mn5B2P", "space_group": "I4/mcm", "property": "a calculation that gave no result", "of": {"calculation": "magnetocrystalline anisotropy", "settings": {"functional": "r2SCAN", "self-consistent": false}}, "method": {"name": "magnetocrystalline anisotropy, for the crystal as relaxed in r²SCAN", "program": "dft"}, "notes": ["The remaining notes are on the crystal's structure and ground state.", "r²SCAN can give a metal moments that are too large, or that the real one lacks, and can choose the wrong order."], "structure": {"cell": {"a": 5.537, "c": 10.367}, "sites": [["Mn", "4c", 0, 0, 0], ["Mn", "16l", 0.1702, 0.6702, 0.1389], ["B", "8h", 0.3818, 0.8818, 0], ["P", "4a", 0, 0, 0.25]], "relaxed_in": "r²SCAN", "starting_structure": "a calculated one from the Materials Project"}, "ground_state": {"method": "r²SCAN", "program": "dft", "energy_above_hull_meV_per_atom": 10, "magnetic_order": "ferromagnetic"}, "notes_on_the_results": {"notes": ["The anisotropy is not settled, since the spins' response to spin–orbit coupling comes out unstable. An unstable response may be the method's fault, or the calculated collinear order may be no minimum."]}, "run_times": {"this_calculation": ["r²SCAN single point with force-theorem magnetic anisotropy, stopped by an error, 3 runs (16 atoms, 245 k-points, spin-polarised): 32 to 44 s each on 16 vCPUs (AMD EPYC), summing to 1.8 min."]}}